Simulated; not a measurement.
{"formula": "Ti2Rh9Pd", "space_group": "P4/mmm", "property": "orbital make-up of the electronic states", "method": {"name": "r²SCAN, with Löwdin's projections of the states", "program": "our DFT code", "known_error": "In our tests on 61 crystals, our DFT code and VASP agreed within 0.05 eV on a centre and 1 point on a share nine times in ten, but another choice of orbitals often changes a share by 10 to 60% of itself, and typically moves a centre by 0.1 eV, or by 0.3 for an early metal's d and 0.7 for a metal's p."}, "notes": ["Our DFT code projects the states on free atoms' orbitals, made orthogonal by Löwdin's method, and our own script averages over energy, so counts and shares are approximate.", "A shell's centre is the mean energy of the middle 80% of its filled states, over all its element's atoms, and its marks are the means around their 10% and 90% points. Its count includes its share of the bonds, so a formally empty shell has one too.", "Energies are from the Fermi level, and states are counted down to −12 eV, or −17 for Ti 3d. A shell may have gaps between its marks, so its centre is a mean and needn't be a level. Weight in a distant band can pull a mark far out, and the centre too.", "Densities of states are of both spins, and are converged to about 5%, except beside narrow peaks and in dips. Those at the Fermi level are averaged over about 0.1 eV, so beside a steep edge they take in its tail.", "The rest of the states lies in shells that aren't named, such as most elements' outer s, or in no orbital, as between the atoms. Most metals' empty p shells aren't projected on, so their neighbours' counts and shares take in part of that weight."], "values": {"filled_shells": {"Ti 3d": {"electrons_per_atom": 2.7, "centre_eV": -2.46, "lower_mark_eV": -4.9, "upper_mark_eV": -0.5}, "Rh 4d": {"electrons_per_atom": 8.2, "centre_eV": -2.82, "lower_mark_eV": -5.0, "upper_mark_eV": -0.7}, "Pd 4d": {"electrons_per_atom": 9.2, "centre_eV": -3.28, "lower_mark_eV": -5.2, "upper_mark_eV": -0.8}}, "states_at_the_fermi_level_per_eV_per_atom": 0.87, "mean_states_per_eV_per_atom_in_ranges_from_the_fermi_level": {"−1.5 to 0 eV": 1.33, "−0.3 to 0 eV": 1.1, "0 to 0.3 eV": 0.79, "0 to 1.5 eV": 0.71}, "shares_at_the_fermi_level_percent": {"Rh 4d": 74, "Pd 4d": 9, "Ti 3d": 7, "the rest": 10}, "states_at_the_fermi_level_per_eV_per_atom_of_its_element": {"Ti 3d": 0.39, "Rh 4d": 0.85, "Pd 4d": 0.94}}, "structure": {"cell": {"a": 3.818, "c": 11.504}, "sites": [["Ti", "2g", 0, 0, 0.3339], ["Rh", "1c", 0.5, 0.5, 0], ["Rh", "2e", 0, 0.5, 0.5], ["Rh", "2h", 0.5, 0.5, 0.3343], ["Rh", "4i", 0, 0.5, 0.1698], ["Pd", "1a", 0, 0, 0]], "relaxed_in": "r²SCAN", "starting_structure": "a calculated one from the Alexandria database"}, "ground_state": {"method": "r²SCAN", "program": "our DFT code", "energy_above_hull_meV_per_atom": 31, "magnetic_order": "none"}, "notes_on_the_results": {"notes": ["Within 1.5 eV of the Fermi level the density of states, per eV and atom and averaged over about 0.1 eV, is highest (1.61) at −1.10 eV. Within 1.5 eV of the Fermi level it is lowest (0.29) at +1.45 eV."]}, "run_times": {"this_property": ["Our DFT code, r²SCAN single point with density of states (12 atoms, 243 k-points, 1,734-point k-mesh for the density of states): 19 s on 16 vCPUs (Intel Xeon)."]}}